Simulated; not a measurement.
{"formula": "Cu2ZnGeTe3S", "space_group": "Cm", "property": "surface energy and work function", "of": {"face": "(1 0 -1)", "terminations": ["Ge, with Cu2Zn at 0.24 Å beneath it as cut", "Te2S, with Te at 0.17 Å beneath it as cut"]}, "method": {"name": "r²SCAN+rVV10 on a slab", "program": "dft", "known_error": "In our r²SCAN tests, work functions were 0.2 eV too low on average and up to 0.7 (37 faces of 16 crystals), and five elements' mean surface energies within 21% of measurement; compounds' are untested."}, "notes": ["The surface stress is rough: in our test on one face of a metal, it went from 0.8 to 1.9 N/m with the mesh and the thickness.", "The cut breaks 3.4 Cu–Te (2.55 Å), 1.7 Ge–S (2.32 Å) and 1.7 Zn–Te (2.68 Å) bonds per nm², for the two new faces together.", "The slab's two sides differ, so its energy and stress are their means, and any pair of numbers is in the order of the terminations.", "The slab is bare and stoichiometric. A learned potential (PET-OMat) chose its cut and starting positions, from which r²SCAN+rVV10 relaxed it, with its middle held. A reconstruction may have been missed, and no other thickness was tried.", "The values leave out spin–orbit coupling.", "The remaining notes are on the crystal's structure and ground state.", "r²SCAN+rVV10 puts Cu's and Ag's filled d levels too high, so such a compound's gap is typically 0.6 to 1.1 eV too narrow, and can close."], "values": {"mean_surface_energy_J_per_m2": 0.52, "work_function_eV": [4.44, 5.68], "mean_tensile_surface_stress_averaged_over_directions_N_per_m": 0.4, "outer_atoms_move_out_from_slab_middle_A": [{"Ge": 0.47}, {"S": -0.18, "Te": 0.08}]}, "structure": {"cell": {"a": 8.185, "b": 8.263, "c": 7.051, "beta": 124.96}, "sites": [["Cu", "4b", 0, 0.2235, 0], ["Zn", "2a", 0.4655, 0, 0.4591], ["Ge", "2a", 0.0059, 0, 0.4673], ["Te", "2a", 0.613, 0, 0.2034], ["Te", "4b", 0.1221, 0.2503, 0.7407], ["S", "2a", 0.112, 0, 0.2246]], "relaxed_in": "r²SCAN+rVV10", "starting_structure": "a calculated one from the Open Quantum Materials Database", "slab": {"atoms": 32, "thickness_A": 13.3, "surface_cell": {"a": 7.11, "b": 8.26, "gamma": 90.0}}}, "ground_state": {"method": "r²SCAN+rVV10", "program": "dft", "energy_above_hull_meV_per_atom": 61, "magnetic_order": "none"}, "notes_on_the_results": {"notes": ["Another cut of this face gives 0.53 J/m², as the mean of its two sides."]}, "run_times": {"this_property": ["The learned potential PET-OMat, first guess at the structure, which DFT may not use (8 atoms): 9 s on 4 vCPUs (Intel Xeon).", "The learned potential PET-OMat, screening and relaxations of candidate slabs, 3 runs (at most 112 atoms): from 61 s (1 face) to 2.9 min (13 faces) on 16 vCPUs, summing to 5.0 min.", "r²SCAN+rVV10 relaxation in a fixed cell, 5 runs (cell with vacuum): from 60 s (32 atoms, 30 k-points, 4 steps) to 5.0 min (48 atoms, 24 k-points, 9 steps) on 16 vCPUs (AMD EPYC), summing to 13 min.", "r²SCAN+rVV10 single point, 9 runs: from 36 s (8 atoms, 1,200 k-points) to 2.9 min (48 atoms, 40 k-points, cell with vacuum) on 16 vCPUs (AMD EPYC), summing to 16 min.", "r²SCAN+rVV10 single point with band energies, 2 runs (cell with vacuum): 2.2 min (24 atoms, 100 k-points, bands at 38 k-points) and 3.4 min (48 atoms, 40 k-points, bands at 17 k-points) on 16 vCPUs (AMD EPYC).", "Together these used 10 vCPU-hours.", "These runs were for 5 cuts of its faces together."]}}